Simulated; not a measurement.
{"fragment": "CH2CH2OH", "formula": "C2H5O", "covered_by": "hfac*, 3 in the cell, or 1.9 a nm²", "abbreviations": {"hfac": "hexafluoroacetylacetonate, C5HO2F6"}, "face": "Ir(111)", "about": "Part of a network of reactions for the thermal atomic layer deposition of Ir on itself. The slab was cut from the crystal at rev-vdW-DF2's lattice (a = 3.859 Å), and is 11.1 Å thick, with its lowest 67% of atoms held. In rev-vdW-DF2's tests of this slab with Cl, CO and an adatom, a finer k-mesh than the energies' moved an energy of adsorption by up to 0.02 eV (1.0%), a wider cell (where the site was the same) by 0.05 eV (2.3%), and more held layers by 0.06 eV (2.9%), where the percentages are of those energies' mean size.", "method": "Plane-wave PAW DFT in our DFT code. rev-vdW-DF2 made the structures and vibrations, from starts that learned potentials proposed, and r²SCAN+rVV10, optB88-vdW and RPBE are single points on those structures. optB88-vdW is close kin to rev-vdW-DF2, so their agreement shows little. RPBE has no dispersion, so it binds large fragments too weakly, to the slab and to each other. A star marks what is adsorbed. Energies are electronic, with no zero-point energy unless they say so. PET-MAD ran with D3 dispersion. The slab is Ir150, with its lowest 100 atoms held, in a cell of 1.61 nm² by 30 Å, with a dipole correction. Its k-mesh is 2×2 shifted for structures and 3×3 shifted for energies, which are extrapolated from a Gaussian smearing of 0.2 eV. Each energy had a search for lower electronic states. rev-vdW-DF2's also tested for a magnet, and the other methods have spin only where it found one. In a bond or a structure the slab's atoms are marked (s) and the layer's (l), and z is from the slab's highest atom under the layer alone. Atoms count as bonded within 1.22 times the sum of their covalent radii plus 0.1 Å, and hollows of different stacking aren't told apart. Wavenumbers are with the slab held still, so by the reduced mass the stretch of a bond to one of its atoms is too low, by up to about half where that atom is much the lighter. The layer is held still too, so the stretch of a heavy atom's bond to one of its light atoms can be several times too low. The layer's copies are spectators, and whatever the equation names is added to them. Every structure has that same count, which stay whole on the slab but are arranged anew, and its energy is taken against the layer alone, as its own search arranged it, which needn't be the lowest way. What is added can squeeze the spectators into the rest of a small cell, which can cost more than on a wide face at this coverage. Only a metal atom that is added, bare or in a complex, may bond to spectators, and not if one of its ligands is their like. Any other bond to one counts as another species, and so as another step. Whether such a layer would form, or last at a process's temperature, isn't tested here.", "the_layer_alone_in_rev-vdW-DF2": {"copies_by_their_bonds": {"C to 1 Ir (×2); O to 1 Ir (×2)": 3}}, "known_errors": ["Against 9 binding energies of H, O and small molecules on Ru, Rh and Ir, derived from measurements, the mean absolute error was 0.33 eV (29% of the mean size) in rev-vdW-DF2, 0.49 (43%) in r²SCAN+rVV10, 0.33 (29%) in optB88-vdW and 0.29 (25%) in RPBE. In rev-vdW-DF2, all of them were too strong. RPBE's error is mostly that of NH₃ and two alkanes, which it binds too weakly or not at all. In rev-vdW-DF2, 7 differences between them of over 0.2 eV (0.61 on average) were 25% off, and 100% had the right sign. So rev-vdW-DF2 missed our pass mark (0.2 eV and 25%, with differences under 50% off and 85% right in sign). Trends between faces are barely tested. No measured case had a halogen, a precursor or a large ligand, or was on Mo or a compound.", "That check is of clean faces. Among spectators only two values were checked, water's binding among O on Ru and CO's barrier to burning among O on Rh (with 0.44 of a layer, against the measured 0.5), and the mean absolute error was 0.18 eV (20% of the mean size) in rev-vdW-DF2, 0.33 (37%) in r²SCAN+rVV10, 0.18 (21%) in optB88-vdW and 0.27 (30%) in RPBE. These are too few for a pass.", "A lower arrangement may exist. A fragment that is no step's reactant has seldom had such a start.", "Of 161 random states and tops on covered faces, a search twice as long from another seed found one lower by over 0.1 eV for 29 (18%), by 1.12 eV at most, and only a higher one for 25. It found one for 1 of the 2 that had none.", "In 14 random cases with no spin in the narrower cells, VASP's r²SCAN+rVV10 gave the saddles' heights over their two ends within 0.008 eV of this program's on average (1.0% of their mean size), and 0.04 eV at worst."], "search": "The learned potential PET-MAD relaxed 73 starts, and then 32 changes to the lowest. Some were set aside, as it broke up (5 starts); it bonded to a spectator (2 starts). Another learned potential relaxed the lowest again. DFT relaxed 4 of the proposed structures.", "reaction": "2 CH4(g) + H2O(g) → CH2CH2OH* + 2.5 H2(g)", "its_energy_eV": {"covered": {"rev-vdW-DF2": 1.08, "r²SCAN+rVV10": 0.82, "optB88-vdW": 1.04, "RPBE": 3.29, "range": "2.47 eV, 159% of their mean size (0.26 eV without RPBE)", "signs": "agree"}, "clean": {"rev-vdW-DF2": 1.15, "r²SCAN+rVV10": 1.1, "optB88-vdW": 1.13, "RPBE": 2.41}}, "rise_from_the_clean_face_eV": {"rev-vdW-DF2": -0.07, "r²SCAN+rVV10": -0.28, "optB88-vdW": -0.09, "RPBE": 0.88, "range": "1.16 eV, 352% of their mean size (0.21 eV without RPBE)", "signs": "differ, but only by RPBE's"}, "in_rev-vdW-DF2": {"bonded": "C to 1 Ir; O to 1 Ir", "bonded_on_the_clean_face": "C to 1 Ir; O to 1 Ir", "bonds_to_the_slab_Å": {"C1–Ir(s)": [2.13], "O7–Ir(s)": [2.15]}, "own_bonds_Å": {"C1–H2": 1.1, "C1–H3": 1.1, "C1–C4": 1.51, "C4–H5": 1.1, "C4–H6": 1.11, "C4–O7": 1.47, "O7–H8": 0.99}, "bader_charge_e": 0.07, "bader_charges_e": {"C1": -0.12, "H2": 0.07, "H3": 0.03, "C4": 0.41, "H5": 0.05, "H6": 0.03, "O7": -1.01, "H8": 0.61}, "work_function_eV": {"the_layer_alone": 6.14, "with_it": 5.83}, "wavenumbers_cm-1": "121 150 210 275 334 435 498 688 751 836 913 1000 1083 1125 1198 1234 1351 1392 1414 2845 2945 2962 3035 3358", "to_the_nearest_spectators_Å": ["H8–O(l) 2.04", "H2–O(l) 2.25", "C4–F(l) 3.33"], "structure_Å": "C1 0.00 0.00 2.12; H2 0.98 -0.33 2.49; H3 -0.17 1.03 2.49; C4 -1.12 -0.87 2.65; H5 -1.04 -1.01 3.74; H6 -2.11 -0.44 2.41; O7 -1.03 -2.21 2.06; H8 -1.76 -2.81 2.38; Ir(s) 0.19 0.11 0.01; Ir(s) -1.11 -2.25 -0.09; O(l) -2.84 -4.48 1.96; O(l) 3.16 -0.24 1.94; F(l) -2.30 1.84 4.18"}, "notes": ["Some of the clean face's values are from a cell of another width."], "run_times": ["a search for a fragment's layers with the learned potential PET-MAD (234 atoms): 5,997 s on 16 vCPUs (AMD EPYC).", "anneals by molecular dynamics, and relaxations with a learned potential, and not DFT (192 atoms): 169 s on one shared H100.", "relaxations with a learned potential, and not DFT, 2 runs (192 to 200 atoms): 2 to 3 s each on one shared H100.", "rev-vdW-DF2 relaxation of a slab in our DFT code, 8 runs (192 to 200 atoms): 443 to 1,428 s each on 16 vCPUs (AMD EPYC, Intel Xeon).", "a run of our DFT code that needed more memory, 3 runs (192 to 200 atoms): 304 to 481 s each on 16 vCPUs (AMD EPYC).", "a run of our DFT code that needed more memory (192 atoms): 1,212 s on 32 vCPUs (AMD EPYC).", "rev-vdW-DF2 single point on a slab in our DFT code, with a search for lower electronic states (192 atoms): 1,584 s on 60 vCPUs (Intel Xeon).", "a search for a fragment's poses with the learned potential PET-MAD (158 atoms): 1,138 s on 16 vCPUs (Intel Xeon).", "a search for a fragment's poses among spectators with the learned potential PET-MAD (200 atoms): 1,122 s on 16 vCPUs (AMD EPYC).", "rev-vdW-DF2 single point on a slab in our DFT code, with a search for lower electronic states, 2 runs (192 to 200 atoms): 770 to 1,171 s each on 32 vCPUs (AMD EPYC).", "r²SCAN+rVV10 single point on a slab in our DFT code, with a search for lower electronic states, 2 runs (192 to 200 atoms): 761 to 1,039 s each on 16 vCPUs (AMD EPYC).", "optB88-vdW single point on a slab in our DFT code, with a search for lower electronic states, 2 runs (192 to 200 atoms): 357 to 532 s each on 16 vCPUs (AMD EPYC, Intel Xeon).", "RPBE single point on a slab in our DFT code, with a search for lower electronic states, 2 runs (192 to 200 atoms): 304 to 405 s each on 16 vCPUs (AMD EPYC, Intel Xeon).", "rev-vdW-DF2 single point on a slab in our DFT code, with a search for lower electronic states (192 atoms): 203 s on 16 vCPUs (AMD EPYC).", "rev-vdW-DF2 force constants of an adsorbate by finite differences in our DFT code, 2 runs (200 atoms): 2,076 to 2,636 s each on 16 vCPUs (Intel Xeon)."]}